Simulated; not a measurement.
{"formula": "Co3Ni2Ir4", "space_group": "C2/m", "property": "plasma frequency and Fermi velocity", "method": {"name": "r²SCAN", "program": "The DFT code and BoltzTraP2 26.3.1", "known_error": "In our tests on 28 metals, its plasma frequencies missed the measured ones by 13% in the median and were mostly too high, most of all in the magnets Fe and FeSn, at 1.7 and 2.6 times the measured."}, "notes": ["BoltzTraP2 interpolated the bands from 1453 irreducible k-points. The sums over the Fermi surface are at 300 K, without spin–orbit coupling. The plasma frequency is Drude's, unscreened. All electrons are taken to have one mean free path λ, which isn't calculated. Correlations that make electrons heavier are left out.", "These are the figures of the magnetic order that is given, and can change much with that order.", "The remaining notes are on the crystal's structure and ground state.", "r²SCAN puts the magnetic metals Cr, Fe and Co too low in energy beside many of their compounds, so one that has been made can seem unstable, most of all where that element is among its competing phases.", "r²SCAN can give a metal moments that are too large, or that the real one lacks, and can choose the wrong order."], "values": {"plasma_frequency_eV": 4.57, "rms_fermi_velocity_1e5_m_per_s": 3.28, "resistivity_times_mean_free_path_1e-16_ohm_m2": 8.55, "lowest_plasma_frequency_eV": 3.36, "highest_plasma_frequency_eV": 5.69, "resistivity_times_mean_free_path_along_best_axis_1e-16_ohm_m2": 5.58, "resistivity_times_mean_free_path_along_worst_axis_1e-16_ohm_m2": 13.6, "spin_polarisation_of_current_percent": 17}, "structure": {"cell": {"a": 13.537, "b": 2.653, "c": 6.97, "beta": 115.47}, "sites": [["Co", "2a", 0, 0, 0], ["Co", "4i", 0.1482, 0, 0.671], ["Ni", "4i", 0.3323, 0, 0.0065], ["Ir", "4i", 0.1875, 0, 0.3247], ["Ir", "4i", 0.4825, 0, 0.6698]], "relaxed_in": "r²SCAN", "starting_structure": "a calculated one from the Alexandria database"}, "ground_state": {"method": "r²SCAN", "program": "dft", "energy_above_hull_meV_per_atom": 66, "magnetic_order": "ferromagnetic"}, "notes_on_the_results": {"notes": ["The plasma frequency is 5.69 eV along b, 4.35 at 10° from a and 3.36 at 10° from the normal to the ab plane, with a root mean square of 4.57.", "The resistivity times λ is 5.58 × 10⁻¹⁶ Ω m² along b, 10.2 at 9° from the normal to the bc plane and 13.6 at 9° from c, with a harmonic mean of 8.55.", "The mean plasma frequency is 3.50 eV for the majority spin and 2.94 eV for the minority spin, which add in squares. In these sums the two spins have 0.36 and 0.57 states per eV and atom, with root-mean-square velocities of 4.02 and 2.70 × 10⁵ m/s. With one relaxation time, the current's spin polarisation is 17%, in favour of the majority spin."]}, "run_times": {"this_property": ["r²SCAN single point with band energies, 9 runs (9 atoms, 800 k-points, spin-polarised): from 21 s (bands at 205 k-points) to 82 s (bands at 320 k-points) on 16 vCPUs, summing to 5.3 min.", "BoltzTraP2, band interpolation and Boltzmann transport, 3 runs (9 atoms): from 8 s (25 bands, 205 irreducible k-points) to 29 s (25 bands, 1,453 irreducible k-points) on 4 vCPUs (AMD EPYC), summing to 48 s.", "Together these used 89 vCPU-minutes."]}}